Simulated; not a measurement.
{"formula": "RbLiMgS2", "space_group": "I-4m2", "property": "relaxed structure and formation energy", "method": {"name": "r²SCAN", "program": "dft", "known_error": "On compounds other than oxides and halides in our tests, it missed measured formation enthalpies by 0.06 eV per atom and volumes by 1.6% on average. Its competing phases and elements may have used any of our builds. Put on one zero, their energies agreed within 0.13 meV per atom in nine of ten, but about one magnetic run in fifty ended in another state."}, "notes": ["A learned potential took the relaxation's first steps, and DFT finished it. No distortion of lower symmetry was looked for, except any that an order of spins or orbitals brings, so the crystal may be unstable against one.", "The hull is built from a list of measured and predicted phases of these elements, in the same method. Most of those were relaxed by a learned potential and then loosely by DFT, which in a few left the potential's cell as it was.", "The formation energy is relative to bcc Rb, bcc Li, hcp Mg and orthorhombic S₈.", "Our list of phases has no other structure of this formula, so none was compared.", "The gap in r²SCAN is typically 20 to 30% too narrow, by our tests."], "structure": {"cell": {"a": 4.134, "c": 13.667}, "sites": [["Rb", "2a", 0, 0, 0], ["Li", "2c", 0, 0.5, 0.25], ["Mg", "2d", 0, 0.5, 0.75], ["S", "4e", 0, 0, 0.3465]], "relaxed_in": "r²SCAN", "before_relaxation": {"source": "a calculated one, made by putting other elements into a structure from the Materials Project or the Crystallography Open Database and relaxing it with the learned potential PET-OMat", "space_group": "I-4m2", "cell": {"a": 4.157, "c": 13.88}, "sites": [["Rb", "2a", 0, 0, 0], ["Li", "2c", 0, 0.5, 0.25], ["Mg", "2d", 0, 0.5, 0.75], ["S", "4e", 0, 0, 0.346]]}}, "values": {"formation_energy_eV_per_atom": -1.576, "energy_above_hull_meV_per_atom": 0, "cohesive_energy_eV_per_atom": 3.56, "band_gap_eV": 3.87, "gap_is_direct": false, "least_direct_gap_eV": 4.04, "density_g_per_cm3": 2.57, "volume_Å3_per_atom": 23.36, "magnetic_order": "none", "dimensions_of_bonding": 3, "is_polar": false, "nearest_neighbours_Å": {"Li–S": 2.45, "Mg–S": 2.45, "Rb–S": 3.6}, "neighbours": {"Rb": "8 S at 3.60 Å [RbS₈ cube]", "Li": "4 S at 2.45 Å [LiS₄ tetrahedron, angles 107 to 115°]", "Mg": "4 S at 2.45 Å [MgS₄ tetrahedron, angles 107 to 115°]", "S": "2 Li at 2.45 Å, 2 Mg at 2.45 Å and 4 Rb at 3.60 Å"}, "shortest_distances_of_other_pairs_Å": {"Li–Mg": 2.92, "Rb–Li": 3.99, "Rb–Mg": 3.99}, "lowest_mixture_of_other_formulas": [{"formula": "Rb2Mg3S4", "space_group": "Ibam", "share_of_atoms": 0.45, "formation_energy_eV_per_atom": -1.596, "structure_is_by_analogy": true}, {"formula": "Li2S", "space_group": "Fm-3m", "share_of_atoms": 0.3, "formation_energy_eV_per_atom": -1.511, "structure_is_from": "the Materials Project"}, {"formula": "Rb2MgS2", "space_group": "Ibam", "share_of_atoms": 0.25, "formation_energy_eV_per_atom": -1.504, "structure_is_from": "OQMD"}], "energy_above_that_mixture_meV_per_atom": -28}, "notes_on_the_results": {"notes": ["Through its 4 S, Li shares edges with 4 Mg, and corners with 4 Li (Li–S–Li 115°). Through its 4 S, Mg shares edges with 4 Li, and corners with 4 Mg (Mg–S–Mg 115°). That count leaves out Rb.", "The relaxed crystal is itself among the listed phases, one from OQMD.", "No moments survive from a start with parallel spins.", "The band gap is indirect, from a point near k = (0.2, 0.2, 0) to Γ. The least direct gap lies at Γ. Here k is in the reciprocal axes of the conventional cell."]}, "run_times": {"relaxation_and_ground_state": ["r²SCAN single point, 2 runs (5 atoms): 6 s (400 k-points) and 19 s (72 k-points, spin-polarised) on 4 vCPUs.", "r²SCAN relaxation (5 atoms, 72 k-points, 4 steps): 5 s on 4 vCPUs (Intel Xeon 6975P-C).", "r²SCAN single point with band energies, 2 runs (5 atoms, 72 k-points): 5 s (bands at 10 k-points) and 6 s (bands at 54 k-points) on 4 vCPUs (Intel Xeon 6975P-C).", "Together these used 2.7 vCPU-minutes."]}}